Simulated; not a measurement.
{"formula": "SrMgAu2", "space_group": "R-3m", "property": "relaxed structure and formation energy", "method": {"name": "r²SCAN", "program": "dft", "known_error": "On alloys and other crystals with few anions or none in our tests, it missed measured formation enthalpies by 0.05 eV per atom and volumes by 1.5% on average. Its competing phases and elements may have used any of our builds. Put on one zero, their energies agreed within 0.13 meV per atom in nine of ten, but about one magnetic run in fifty ended in another state."}, "notes": ["A learned potential took the relaxation's first steps, and DFT finished it. No distortion of lower symmetry was looked for, except any that an order of spins or orbitals brings, so the crystal may be unstable against one.", "The values with spin–orbit coupling rest on a further run, with no atom moved. All the others leave it out.", "The hull is built from a list of measured and predicted phases of these elements, in the same method. Most of those were relaxed by a learned potential and then loosely by DFT, which in a few left the potential's cell as it was.", "In our tests the cohesive energies of 22 transition metals missed by 0.4 eV per atom on average, and a compound carries its elements' errors in proportion.", "The states at the Fermi level are averaged over about 0.1 eV.", "The formation energy is relative to fcc Sr (ferromagnetic in r²SCAN, unlike the real metal; the moments lower that metal by about 8 meV per Sr atom), hcp Mg and fcc Au."], "values": {"formation_energy_eV_per_atom": -0.708, "energy_above_hull_meV_per_atom": 17, "cohesive_energy_eV_per_atom": 3.3, "band_gap_eV": 0.0, "states_at_fermi_level_per_eV_per_atom": 0.41, "unenhanced_sommerfeld_coefficient_mJ_per_K2_per_mol_of_atoms": 0.97, "density_g_per_cm3": 8.47, "volume_Å3_per_atom": 24.78, "magnetic_order": "none", "formation_energy_with_spin_orbit_eV_per_atom": -0.712, "band_gap_with_spin_orbit_eV": 0.0, "states_at_fermi_level_with_spin_orbit_per_eV_per_atom": 0.45, "dimensions_of_bonding": 3, "is_polar": false, "nearest_neighbours_Å": {"Mg–Au": 2.76, "Sr–Au": 3.25}, "neighbours": {"Sr": "8 Au (2 at 3.25 and 6 at 3.36 Å) and 6 Mg at 3.76 Å", "Mg": "6 Au at 2.76 Å and 6 Sr at 3.76 Å [distorted icosahedron]", "Au": "3 Mg at 2.76 Å, 3 Au at 2.96 Å and 4 Sr (1 at 3.25 and 3 at 3.36 Å)"}, "lowest_mixture_of_other_formulas": [{"formula": "MgAu", "space_group": "Pm-3m", "share_of_atoms": 0.5, "formation_energy_eV_per_atom": -0.61, "structure_is_from": "the Materials Project"}, {"formula": "SrAu", "space_group": "P2_1/m", "share_of_atoms": 0.5, "formation_energy_eV_per_atom": -0.822, "structure_is_from": "the Materials Project"}], "energy_above_that_mixture_meV_per_atom": 8}, "structure": {"cell": {"a": 4.666, "c": 15.771}, "sites": [["Sr", "3a", 0, 0, 0], ["Mg", "3b", 0, 0, 0.5], ["Au", "6c", 0, 0, 0.2058]], "relaxed_in": "r²SCAN", "before_relaxation": {"source": "a calculated one from the Alexandria database", "space_group": "R-3m", "cell": {"a": 4.72, "c": 15.713}, "sites": [["Sr", "3a", 0, 0, 0], ["Mg", "3b", 0, 0, 0.5], ["Au", "6c", 0, 0, 0.2078]]}}, "notes_on_the_results": {"notes": ["The crystal lies 17 meV per atom above another structure of this formula, one built by analogy with a form of SrAu₂Cd, in space group Pnma. That structure has a formation energy of −0.725 eV per atom and 24.6 Å³ per atom, and is listed with 16 atoms in its primitive cell. On its own mesh of k-points, that structure's gap is zero in r²SCAN.", "The relaxed crystal is itself among the listed phases, one from Alexandria.", "No lower state came from starting with parallel spins."]}, "run_times": {"relaxation_and_ground_state": ["The learned potential PET-MAD, first guess at the structure, which DFT may not use (4 atoms): 14 s on 4 vCPUs (Intel Xeon).", "r²SCAN single point, 4 runs (4 atoms): from 5 s (108 k-points, spin-polarised) to 8 s (432 k-points, spin-polarised, light settings) on 4 vCPUs (AMD EPYC), summing to 26 s.", "r²SCAN relaxation (4 atoms, 432 k-points, 4 steps): 10 s on 4 vCPUs (AMD EPYC).", "r²SCAN relaxation (4 atoms, 2,560 k-points, 5 steps): 15 s on 16 vCPUs (AMD EPYC).", "r²SCAN single point with band energies (4 atoms, 675 k-points, bands at 208 k-points): 13 s on 4 vCPUs (AMD EPYC).", "r²SCAN single point with density of states (4 atoms, 1,600 k-points): 15 s on 4 vCPUs (AMD EPYC).", "r²SCAN+SOC single point with density of states (4 atoms, 1,600 k-points): 16 s on 16 vCPUs (AMD EPYC).", "Together these used 13 vCPU-minutes."]}}